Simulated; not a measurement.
{"formula": "LiAlO2", "space_group": "P4_12_12", "property": "sound speeds, the Debye temperature, and rough estimates of the thermal conductivity", "method": {"name": "Christoffel's equation for sound, starting from the crystal as relaxed in vdW-DF2", "program": "VASP 6.6.1", "run_in": "vdW-DF2", "by_quantity": ["Debye temperature, longitudinal speed of sound, transverse speed of sound: vdW-DF2, from the elastic constants"], "in_general": "The elastic constants, from strained cells in the ground state's own method, give the speeds and the Debye temperature. Cahill's model gives the conductivity of a glass, and Slack's formula a rough one for the crystal, with no scattering calculated and the anharmonicity guessed from Poisson's ratio. In our test on 51 measured crystals, with r²SCAN's elastic constants, Slack's was typically off by a factor of 2.6, either way. The ground state's own program gives the stresses. Our own scripts fit the elastic constants to them, and apply the published formulas."}, "structure": {"cell": {"a": 5.263, "c": 6.314}, "sites": [["Li", "4a", 0.1864, 0.1864, 0], ["Al", "4a", 0.8243, 0.8243, 0], ["O", "8b", 0.1633, 0.792, 0.9789]], "relaxed_in": "vdW-DF2", "starting_structure": "a measured one from the Crystallography Open Database"}, "values": {"longitudinal_sound_speed_of_a_polycrystal_in_km/s": 8.18, "shear_sound_speed_of_a_polycrystal_in_km/s": 4.71, "Debye_mean_of_the_sound_speeds_in_km/s": 5.22, "highest_sound_speed_in_any_direction_in_km/s": 8.45, "lowest_sound_speed_in_any_direction_in_km/s": 4.13, "acoustic_impedance_of_a_polycrystal_in_MRayl": 20.5, "Debye_temperature_from_the_elastic_constants_in_K": 700, "least_lattice_thermal_conductivity_at_300_K_by_Cahill's_model_in_W/(m_K)": 1.47, "lattice_thermal_conductivity_at_300_K_by_Slack's_formula_in_W/(m_K)": 9.3}, "notes_on_the_results": {"notes": ["Sound, from the elastic constants by VASP's vdW-DF2: in a polycrystal 8.18 km/s lengthwise and 4.71 in shear, from a bulk modulus of 93.2 GPa, a shear modulus of 55.6 GPa and a density of 2.50 g/cm³. Its acoustic impedance is 20.5 MRayl.", "The three waves' speeds in km/s are 7.68, 5.03 and 4.98 along a; 8.30, 4.98 and 4.98 along c. Over all directions they range from 4.13 to 8.45.", "Debye temperature: 700 K, from a mean speed of 5.22 km/s, which is over the single crystal's directions and weights the slowest waves most.", "Cahill's model gives 1.47 W/(m K) at 300 K for the conductivity that its lattice would have as a glass, which is roughly the least that it could have.", "Slack's formula gives 9.3 W/(m K) at 300 K, for 16 atoms in the primitive cell and a Grüneisen parameter of 1.51, which is only guessed from Poisson's ratio, 0.25. No scattering of phonons was calculated."]}, "run_times": {"this_calculation": ["The learned potential PET-OMat, finite-difference Hessian to precondition DFT's relaxation, 5 runs (16 atoms): 8 to 12 s each on 4 vCPUs (Intel Xeon), summing to 49 s.", "VASP, vdW-DF2 relaxation in a fixed cell for the elastic constants, 5 runs (16 atoms, 96 k-points): from 54 s (2 steps) to 2.0 min (3 steps) on 32 vCPUs, summing to 6.8 min.", "Together these used 3.7 vCPU-hours."]}}